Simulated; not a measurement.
{"formula": "CsUTiTe5", "space_group": "Pmma", "property": "altermagnetism and spin splitting", "method": {"name": "r²SCAN+rVV10", "program": "dft", "known_error": "Its classing of a given order agreed with a second analysis for all 137 antiferromagnets in our tests, so it is as sure as the calculated order and structure."}, "notes": ["These values belong to the calculated collinear order, which may well not be the real one, and another order would have others.", "The values leave out spin–orbit coupling.", "The remaining notes are on the crystal's structure and ground state.", "A partly filled 5f shell has several states in r²SCAN, and a calculation can end in one that is up to 0.1 eV per atom above the lowest, with another gap and another ranking of the magnetic orders. In our tests, r²SCAN's volumes for metals with moments on uranium ran from 4% too small to 7% too large.", "The moments on uranium are the spins alone, without the orbital moment, which opposes the spin and is usually as large or larger. The real moments on uranium, and their order, may be quite different, and in many such metals they vanish.", "DFT can miss strong correlation in the 5f bands of uranium, so the real states at the Fermi level may be quite different.", "r²SCAN+rVV10 can give a metal moments that are too large, or that the real one lacks, and can choose the wrong order."], "caution": "The crystal's structure or ground state is in some doubt; see the notes after the results.", "structure": {"cell": {"a": 6.144, "b": 8.395, "c": 10.434}, "sites": [["Cs", "2e", 0.25, 0, 0.2148], ["U", "2f", 0.25, 0.5, 0.6692], ["Ti", "2b", 0, 0.5, 0], ["Te", "2f", 0.25, 0.5, 0.2219], ["Te", "4h", 0, 0.2479, 0.5], ["Te", "4k", 0.25, 0.2576, 0.8917]], "relaxed_in": "r²SCAN+rVV10", "starting_structure": "a calculated one from the Materials Project"}, "values": {"is_altermagnet": false, "largest_spin_moment_within_a_sphere_μB": 2.28}, "ground_state": {"method": "r²SCAN+rVV10", "program": "dft", "energy_above_hull_meV_per_atom": 0, "magnetic_order": "antiferromagnetic", "kind_of_order_is_decided_in_this_method": false}, "notes_on_the_results": {"notes": ["In the calculated order, spins are parallel out to 7.56 Å, and opposed in all of the U–U pairs at 8.39 Å and in all at 9.61 Å. The real crystal's pattern can be another.", "It isn't an altermagnet, since a translation takes one spin's atoms to the other's, which makes the two spins' bands the same at every k-point. None of the orders that were searched is one.", "The remaining notes are on the crystal's structure and ground state.", "The magnetic order is undecided, since the lowest states are too close to rank with confidence."]}}